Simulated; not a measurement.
{"formula": "WSi2", "space_group": "P6_222", "property": "point defect", "of": {"defect": "W vacancy"}, "method": {"name": "r²SCAN supercell at one k-point, searched from several starting structures in PBEsol, corrected for its size, and set against HSE06's band edges", "program": "VASP 6.6.1, with our DFT code for the band edges and the permittivity, and pydefect 0.10.1 for the correction", "known_error": "This sort of defect wasn't checked systematically, but donors' levels deeper than 0.1 eV were 0.4 eV from measured ones on average, and anion vacancies' 0.6 eV; formation energies were 0.5 eV off for Schottky and Frenkel pairs, nearly all in halides, and a like calculation of neutral oxygen vacancies was 0.8 eV off."}, "notes": ["Charges from +2 to −4 were calculated, in a supercell of 72 atoms whose images lie 10.3 Å apart. There, at one mean-value k-point, away from Γ, VASP relaxed twelve defect structures with PBEsol, and then, with r²SCAN, the best at each charge that the defect held. A relaxation stops, often at its first step in the second functional, once it is predicted to gain under 4 meV more in the first or 8 meV in the second, and that gain is counted. One that runs out of steps may have up to 50 meV left. The size correction (after Kumagai and Oba) uses a static permittivity of 48 to 52 by axis.", "The remaining notes are on the crystal's structure and ground state.", "A real form can lie above another if it is made at high pressure or temperature. DFT can also misrank two forms, as r²SCAN puts rutile above anatase, and hcp Co above bcc.", "In an intermetallic compound, boride, carbide or silicide of a transition metal, the gap in r²SCAN can be too wide as well as too narrow."], "caution": "Some of these results are doubtful; see the notes after them.", "values": {"host_band_gap_eV": 0.44, "stable_charges": null, "transition_levels": [{"charges": "-3/-4", "above_valence_band_eV": null, "below_conduction_band_eV": null}], "formation_energy_with_fermi_level_at_valence_band_top_eV": {"-3": null, "-4": 2.12}, "formation_energy_with_fermi_level_in_mid_gap_eV": null, "growth_for_these_energies": {"favours_the_defect": "most", "chemical_potentials_from_elements_at_0_K_eV": {"W": -0.72}, "in_equilibrium_with": ["elemental Si"]}, "opposite_growth": {"chemical_potentials_from_elements_at_0_K_eV": {"W": -0.46}, "in_equilibrium_with": ["solid W₃Si₄ from Alexandria"], "adds_to_formation_energy_eV": 0.26}}, "structure": {"cell": {"a": 4.58, "c": 6.609}, "sites": [["W", "3c", 0.5, 0, 0], ["Si", "6i", 0.1636, 0.3272, 0]], "relaxed_in": "r²SCAN", "starting_structure": "a calculated one from the Materials Project"}, "ground_state": {"method": "r²SCAN", "program": "our DFT code", "energy_above_hull_meV_per_atom": 72, "magnetic_order": "none"}, "notes_on_the_results": {"notes": ["Aligned by the mean electrostatic potential, HSE06's valence-band top lies 0.16 eV below r²SCAN's, and its conduction-band bottom 0.13 eV above r²SCAN's, whose gap is 0.15 eV with the supercell's settings. These values leave out spin–orbit coupling, which narrows the ground state's gap by 0.02 eV. Unless it is said below, a deep level stays put while those edges move, so its depth changes by that edge's shift.", "The level (−3/−4) isn't settled: at a charge of −3, its hole might trap itself in so polar a crystal, and no distortion that would trap it was calculated. Whatever that state's energy, the charges −2 and −4 cross 0.37 eV above the valence-band top and 0.07 eV below the conduction-band bottom. It isn't known whether the defect can turn positive.", "At a charge of −2, its 10 nearest Si (at first 2.58 to 2.67 Å away) move about 0.1 Å inwards. At a charge of −4, its 10 nearest Si (at first 2.58 to 2.67 Å away) move about 0.15 Å inwards.", "These further numbers aren't settled. A state at a charge of −3 isn't counted, since a carrier might trap itself more deeply. If it is counted, then by r²SCAN's own states, at −2, −3 and −4, (−2/−3) lies 0.10 eV below the conduction-band bottom, and (−3/−4) lies 0.04 eV below the conduction-band bottom. With a calculated band mass of 0.47 free-electron masses, a hydrogen-like model would bind the hole at a charge of −1 by under 0.01 eV.", "Whether a charge more positive than −3 is stable isn't known, since that turns on an energy that this method can't give.", "These numbers aren't settled, and are only for information. The charges that came out stable are 0, −1, −2 and −4. With the Fermi level at the valence-band top, the formation energy came out at 1.37 eV or less at a charge of 0, 1.37 eV or less at −1, 1.38 eV at −2 and 2.08 eV or less at −3. A bound isn't a run's energy, but that of the next charge with a weakly bound carrier added. Counted from the valence-band top, the runs put the level (−2/−4) at 0.37 eV. In mid-gap the formation energy came out at 0.94 eV.", "The remaining notes are on the crystal's structure and ground state.", "The crystal lies 72 meV per atom above another structure of this formula, a measured one (COD 1532195) in space group I4/mmm."]}, "run_times": {"this_property": ["Our DFT code, r²SCAN single point (9 atoms, 100 k-points): 5 s on 4 vCPUs (AMD EPYC).", "Our DFT code, HSE06 single point with band energies (9 atoms, 144 k-points, bands at 3 k-points): 39 s on 16 vCPUs (AMD EPYC).", "Our DFT code, r²SCAN single point with band energies (9 atoms, 245 k-points, bands at 4 k-points): 7 s on 4 vCPUs (AMD EPYC).", "Our DFT code, r²SCAN DFPT Γ-point phonons, permittivity and Born charges with their ground state (9 atoms, 245 k-points, 700-point k-mesh for the density and further k-points of its own for the field's response): 25 s on 16 vCPUs (AMD EPYC).", "pydefect, finite-size charge corrections, 13 runs: 2 s each on 4 vCPUs, summing to 26 s.", "Its runs, timed or not, include those on the perfect crystal, and any on an element, but not those behind its hull of competing phases."]}}